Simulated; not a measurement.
{"formula": "YCoTeO6", "space_group": "P-31c", "property": "infrared spectrum", "method": {"name": "r²SCAN+U (U = 2.3 eV on Co), from the harmonic vibrations at Γ and the Born charges", "program": "dft", "known_error": "In our tests of r²SCAN on 200 measured infrared and Raman lines of 41 crystals, half of the frequencies were within 1.6% and nine in ten within 7%, soft ones worst, but no intensity was compared with a measurement."}, "notes": ["By symmetry, the optical modes are 3A1g + 8Eg, seen in Raman spectra alone; 5A2u + 9Eu, seen in infrared spectra alone; and 4A1u + 5A2g, seen in neither.", "Only a few kinds of bond are examined in naming a mode's motion, so it may also stretch others.", "The lines are at their harmonic, transverse frequencies. Stability away from Γ wasn't calculated. Intensities are areas, averaged over directions and for a mole of the formula as it's written. A relative one has the largest as 100, and is null where symmetry forbids the line. Brackets give the direction of the field that is absorbed. Only the main shares of the kinetic energy are given.", "The values leave out spin–orbit coupling.", "The remaining notes are on the crystal's structure and ground state.", "In a compound of low-spin Fe, Co or Ni without moments, the gap in r²SCAN+U can be too wide as well as too narrow."], "structure": {"cell": {"a": 5.005, "c": 9.824}, "sites": [["Y", "2b", 0, 0, 0], ["Co", "2c", "1/3", "2/3", 0.25], ["Te", "2d", "2/3", "1/3", 0.25], ["O", "12i", 0.0021, 0.3646, 0.1418]], "relaxed_in": "r²SCAN+U (U = 2.3 eV on Co)", "starting_structure": "a guess, made by putting other elements into another crystal's structure, and relaxing or resizing it with learned potentials"}, "values": {"infrared_active_lines": 14, "strongest_line_cm-1": 511, "its_intensity_km_per_mol": 2566, "total_intensity_km_per_mol": 6072, "highest_polar_longitudinal_frequency_cm-1": 747, "lines": [{"frequency_cm-1": 102, "symmetry": "Eg", "relative_intensity": null, "raman_active": true, "kinetic_energy": "Te 47%, O 32%, Co 21%"}, {"frequency_cm-1": 141, "symmetry": "Eu (⊥ c)", "relative_intensity": 0, "raman_active": false, "kinetic_energy": "Y 97%"}, {"frequency_cm-1": 147, "symmetry": "A2g", "relative_intensity": null, "raman_active": false, "kinetic_energy": "Te 53%, O 32%, Co 15%"}, {"frequency_cm-1": 170, "symmetry": "Eu (⊥ c)", "relative_intensity": 16, "raman_active": false, "kinetic_energy": "Y 75%"}, {"frequency_cm-1": 176, "symmetry": "A2u (∥ c)", "relative_intensity": 12, "raman_active": false, "kinetic_energy": "Y 52%, O 38%"}, {"frequency_cm-1": 238, "symmetry": "Eu (⊥ c)", "relative_intensity": 2, "raman_active": false, "kinetic_energy": "O 97%"}, {"frequency_cm-1": 243, "symmetry": "A2g", "relative_intensity": null, "raman_active": false, "kinetic_energy": "Co 51%, Te 33%, O 17%"}, {"frequency_cm-1": 244, "symmetry": "A1u", "relative_intensity": null, "raman_active": false, "kinetic_energy": "Y 96%"}, {"frequency_cm-1": 245, "symmetry": "A2u (∥ c)", "relative_intensity": 0, "raman_active": false, "kinetic_energy": "Te 49%, Co 34%"}, {"frequency_cm-1": 270, "symmetry": "Eg", "relative_intensity": null, "raman_active": true, "kinetic_energy": "O 94%"}, {"frequency_cm-1": 313, "symmetry": "A2u (∥ c)", "relative_intensity": 7, "raman_active": false, "kinetic_energy": "O 72%, Y 16%"}, {"frequency_cm-1": 335, "symmetry": "A2g", "relative_intensity": null, "raman_active": false, "kinetic_energy": "O 85%"}, {"frequency_cm-1": 340, "symmetry": "Eu (⊥ c)", "relative_intensity": 19, "raman_active": false, "kinetic_energy": "O 69%, Te 27%"}, {"frequency_cm-1": 352, "symmetry": "Eg", "relative_intensity": null, "raman_active": true, "kinetic_energy": "O 62%, Te 31%"}, {"frequency_cm-1": 362, "symmetry": "A1u", "relative_intensity": null, "raman_active": false, "kinetic_energy": "O 100%"}, {"frequency_cm-1": 384, "symmetry": "Eu (⊥ c)", "relative_intensity": 2, "raman_active": false, "kinetic_energy": "Co 48%, O 34%, Te 17%"}, {"frequency_cm-1": 389, "symmetry": "A1g", "relative_intensity": null, "raman_active": true, "kinetic_energy": "O 100%"}, {"frequency_cm-1": 396, "symmetry": "Eg", "relative_intensity": null, "raman_active": true, "kinetic_energy": "Co 47%, O 43%"}, {"frequency_cm-1": 511, "symmetry": "Eu (⊥ c)", "relative_intensity": 100, "raman_active": false, "kinetic_energy": "O 72%, Co 26%", "motion": "stretches Co–O"}, {"frequency_cm-1": 521, "symmetry": "Eg", "relative_intensity": null, "raman_active": true, "kinetic_energy": "O 78%, Co 21%", "motion": "stretches Co–O"}, {"frequency_cm-1": 532, "symmetry": "Eu (⊥ c)", "relative_intensity": 0, "raman_active": false, "kinetic_energy": "O 98%", "motion": "stretches Co–O"}, {"frequency_cm-1": 538, "symmetry": "Eg", "relative_intensity": null, "raman_active": true, "kinetic_energy": "O 99%", "motion": "stretches Co–O"}, {"frequency_cm-1": 566, "symmetry": "A2u (∥ c)", "relative_intensity": 10, "raman_active": false, "kinetic_energy": "O 76%, Co 23%", "motion": "stretches Co–O"}, {"frequency_cm-1": 571, "symmetry": "A2g", "relative_intensity": null, "raman_active": false, "kinetic_energy": "O 87%", "motion": "stretches Co–O"}, {"frequency_cm-1": 596, "symmetry": "A1g", "relative_intensity": null, "raman_active": true, "kinetic_energy": "O 100%", "motion": "stretches Co–O"}, {"frequency_cm-1": 600, "symmetry": "Eu (⊥ c)", "relative_intensity": 14, "raman_active": false, "kinetic_energy": "O 98%", "motion": "stretches Te–O"}, {"frequency_cm-1": 602, "symmetry": "A1u", "relative_intensity": null, "raman_active": false, "kinetic_energy": "O 99%", "motion": "stretches Co–O"}, {"frequency_cm-1": 620, "symmetry": "Eg", "relative_intensity": null, "raman_active": true, "kinetic_energy": "O 97%", "motion": "stretches Te–O"}, {"frequency_cm-1": 629, "symmetry": "A2u (∥ c)", "relative_intensity": 37, "raman_active": false, "kinetic_energy": "O 80%", "motion": "stretches Te–O"}, {"frequency_cm-1": 687, "symmetry": "Eu (⊥ c)", "relative_intensity": 16, "raman_active": false, "kinetic_energy": "O 95%", "motion": "stretches Te–O"}, {"frequency_cm-1": 699, "symmetry": "Eg", "relative_intensity": null, "raman_active": true, "kinetic_energy": "O 95%", "motion": "stretches Te–O"}, {"frequency_cm-1": 732, "symmetry": "A1u", "relative_intensity": null, "raman_active": false, "kinetic_energy": "O 97%", "motion": "stretches Te–O"}, {"frequency_cm-1": 732, "symmetry": "A1g", "relative_intensity": null, "raman_active": true, "kinetic_energy": "O 100%", "motion": "stretches Te–O"}, {"frequency_cm-1": 747, "symmetry": "A2g", "relative_intensity": null, "raman_active": false, "kinetic_energy": "O 79%", "motion": "stretches Te–O"}]}, "ground_state": {"method": "r²SCAN+U", "program": "dft", "energy_above_hull_meV_per_atom": 0, "magnetic_order": "none"}, "notes_on_the_results": {"notes": ["The Born charges, as means over directions and each element's atoms, are 4.39 for Y, 2.17 for Co, 5.03 for Te and −1.93 for O. A line's dipole needn't follow from the mean Born charges, since their principal values run from 1.43 to 2.54 for Co, from 3.63 to 5.73 for Te and from −2.55 to −1.02 for O."]}, "run_times": {"this_property": ["r²SCAN+U DFPT Γ-point phonons, permittivity and Born charges with their ground state (18 atoms, 48 k-points, further k-points of its own for the field's response): 36 s on 16 vCPUs (AMD EPYC)."]}}